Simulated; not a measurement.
{"formula": "NaCm(CO3)2", "space_group": "Pmc2_1", "property": "electric field gradients and quadrupole couplings", "method": {"name": "r²SCAN", "program": "dft", "known_error": "In our tests on 74 crystals, none a known magnet or with a U, 83 quadrupole couplings lay typically 10% from the measured ones, but small ones can be far off, and in four salts with nearly degenerate d orbitals Fe's Mössbauer splittings were mostly 1.6 to 3 times too large."}, "notes": ["The gradients are for atoms at rest. Vzz is the tensor's principal value of largest size. A coupling is the size of eQVzz/h, for the isotope's tabulated quadrupole moment Q (Stone, IAEA, INDC(NDS)-0833, 2021). A site's number counts its element's sites in the structure's order.", "Spin–orbit coupling is left out, which can move the gradients at and beside Cm. In our tests it moved some heavy elements' by next to nothing, and Bi's in Bi₂Se₃ by over half.", "The gradients are those of the magnetic state, whose order, uneven filling of the orbitals or slight distortion can give a site a gradient or an asymmetry that the structure's symmetry forbids. Where it makes a site's atoms differ, the largest is given. An NQR line leaves out the hyperfine field of that order, which would split it.", "The remaining notes are on the crystal's structure and ground state.", "Nearly all the compounds of Cm from which the hull is built are copies of like elements' compounds, so a missing competing phase is likelier than usual.", "The gap in r²SCAN is typically 20 to 30% too narrow, by our tests.", "With spin–orbit coupling a gap in r²SCAN is usually too narrow, so it needn't be nearer the real one than the gap without.", "r²SCAN can choose the wrong magnetic order, or give one to a crystal that really has none."], "caution": "Some of these results are doubtful; see the notes after them.", "values": {"sites": {"Na": {"Vzz_1e21_V_per_m2": 1.3, "asymmetry": 0.81, "Vzz_axis": "along b", "isotope": "23Na", "quadrupole_coupling_size_MHz": 3.26, "highest_NQR_line_MHz": 1.8}, "Cm": {"Vzz_1e21_V_per_m2": null}, "C1": {"Vzz_1e21_V_per_m2": 2.96, "asymmetry": 0.13}, "C2": {"Vzz_1e21_V_per_m2": 3.23, "asymmetry": 0.2}, "O1": {"Vzz_1e21_V_per_m2": 10.2, "asymmetry": 0.79, "isotope": "17O", "quadrupole_coupling_size_MHz": 6.29, "highest_NQR_line_MHz": 1.72}, "O2": {"Vzz_1e21_V_per_m2": -13.1, "asymmetry": 0.94, "isotope": "17O", "quadrupole_coupling_size_MHz": 8.1, "highest_NQR_line_MHz": 2.16}, "O3": {"Vzz_1e21_V_per_m2": 12.1, "asymmetry": 0.81, "isotope": "17O", "quadrupole_coupling_size_MHz": 7.47, "highest_NQR_line_MHz": 2.04}, "O4": {"Vzz_1e21_V_per_m2": 10.9, "asymmetry": 0.95, "isotope": "17O", "quadrupole_coupling_size_MHz": 6.73, "highest_NQR_line_MHz": 1.8}}}, "structure": {"cell": {"a": 5.115, "b": 6.348, "c": 7.035}, "sites": [["Na", "2a", 0, 0.0219, 0], ["Cm", "2b", 0.5, 0.3657, 0.2989], ["C", "2a", 0, 0.4678, 0.9701], ["C", "2b", 0.5, 0.0854, 0.7153], ["O", "2a", 0, 0.3544, 0.3846], ["O", "2b", 0.5, 0.2699, 0.6367], ["O", "4c", 0.2207, 0.3787, 0.0065], ["O", "4c", 0.2869, 0.0112, 0.2525]], "relaxed_in": "r²SCAN", "starting_structure": "a guess, made by putting other elements into another crystal's structure, with its cell estimated from like compounds, by learned potentials and a fit to DFT's volumes"}, "ground_state": {"method": "r²SCAN", "program": "dft", "energy_above_hull_meV_per_atom": 0, "magnetic_order": "antiferromagnetic"}, "notes_on_the_results": {"notes": ["In 10²¹ V/m², Vzz comes out as −2.11 (asymmetry 0.29) at Cm. That isn't given as a value, since the f shell may be partly filled, and this calculation can't be relied on for which of its orbitals are filled.", "Where the asymmetry is near 1, Vzz's sign and axis say little.", "The remaining notes are on the crystal's structure and ground state.", "The ground state's band edges weren't searched for again with spin–orbit coupling, so its gap with that may be too wide."]}, "run_times": {"this_property": ["r²SCAN single point with electric field gradients (40 atoms, 90 k-points, spin-polarised): 1.8 min on 16 vCPUs (Intel Xeon)."]}}